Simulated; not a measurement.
{"formula": "HfZn2Ge", "space_group": "P4/mmm", "property": "Bader charges", "method": {"name": "r²SCAN, with Bader's analysis of the density", "program": "our DFT code", "known_error": "In our tests on over 100 crystals, our DFT code's and VASP's mean charges of an element differed by 0.01 e in the median, and by about 0.3 e at most, in perchlorates, where our DFT code's match a calculation with all the electrons."}, "notes": ["A Bader charge is not an oxidation state: in a salt it's usually smaller, and in an alloy it also counts how the atoms share the space.", "Our own script averages the atoms' charges, and gives any maximum of the density on a bond between two like atoms of a non-metal or metalloid to those atoms.", "Electrons between the atoms, as in an electride, count as an atom's unless the density has a maximum there.", "The values leave out spin–orbit coupling."], "structure": {"cell": {"a": 3.932, "c": 4.153}, "sites": [["Hf", "1a", 0, 0, 0], ["Zn", "2e", 0, 0.5, 0.5], ["Ge", "1c", 0.5, 0.5, 0]], "relaxed_in": "r²SCAN", "starting_structure": "a calculated one, made by putting other elements into a structure from the Materials Project or the Crystallography Open Database and relaxing it with the learned potential PET-OMat"}, "values": {"mean_charges_e": {"Hf": 1.37, "Zn": -0.23, "Ge": -0.9}, "mean_basin_volumes_Å3": {"Hf": 14.4, "Zn": 15.1, "Ge": 19.7}}, "ground_state": {"method": "r²SCAN", "program": "our DFT code", "energy_above_hull_meV_per_atom": 37, "magnetic_order": "none"}, "run_times": {"this_property": ["Our DFT code, r²SCAN single point with Bader charges (4 atoms, 3,168 k-points): 21 s on 4 vCPUs (AMD EPYC)."]}}